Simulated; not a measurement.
{"formula": "SrSiO3", "space_group": "C2/c", "property": "point defect", "of": {"defect": "interstitial O"}, "method": {"name": "DD-RSH-CAM supercell at one k-point, with the atoms held where r²SCAN left them after a search in PBEsol, and corrected for its size", "program": "VASP 6.6.1, with our DFT code for the band gap and the permittivities, and pydefect 0.10.1 for the correction", "known_error": "This sort of defect wasn't checked systematically, but donors' levels deeper than 0.1 eV were 0.4 eV from measured ones on average, and anion vacancies' 0.2 eV."}, "notes": ["Charges from +2 to −2 were calculated, in a supercell of 90 atoms whose images lie 10.9 Å apart. There, at one mean-value k-point, away from Γ, VASP relaxed 16 defect structures with PBEsol, and then, with r²SCAN, the best at each charge that the defect held. A relaxation stops, often at its first step in the second functional, once it is predicted to gain under 4 meV more in the first or 8 meV in the second, and that gain is counted. One that runs out of steps may have up to 50 meV left. The size correction (after Kumagai and Oba) uses a static permittivity of 6.4 to 7.6 by axis.", "Only its likeliest places were calculated, so a lower one may have been missed.", "The remaining notes are on the crystal's structure and ground state.", "The gap in r²SCAN is typically 20 to 30% too narrow, by our tests."], "caution": "Some of these results are doubtful; see the notes after them.", "values": {"stable_charges": null, "transition_levels": null}, "structure": {"cell": {"a": 12.346, "b": 7.152, "c": 10.892, "beta": 111.61}, "sites": [["Sr", "4c", 0.25, 0.25, 0], ["Sr", "8f", 0.0869, 0.2404, 0.4991], ["Si", "4e", 0, 0.8316, 0.25], ["Si", "8f", 0.1239, 0.4579, 0.2463], ["O", "4e", 0, 0.3686, 0.25], ["O", "8f", 0.0472, 0.0654, 0.8892], ["O", "8f", 0.1067, 0.3105, 0.7482], ["O", "8f", 0.127, 0.4079, 0.105], ["O", "8f", 0.2224, 0.4059, 0.3846]], "relaxed_in": "r²SCAN", "starting_structure": "a measured one from the Crystallography Open Database"}, "ground_state": {"method": "r²SCAN", "program": "our DFT code", "energy_above_hull_meV_per_atom": 0, "magnetic_order": "none"}, "notes_on_the_results": {"notes": ["VASP then ran DD-RSH-CAM on five of the defect's structures and on the perfect cell, with the atoms held. Those are the states that were stable in r²SCAN or might become so, and the hybrid hasn't tested any other charge. The valence-band top is the perfect cell's highest level, moved by r²SCAN's step from its k-point to the true top, and the gap of 8.9 eV is DD-RSH-CAM's by our DFT code. DD-RSH-CAM's share of exact exchange falls from 100% at short range to 38% at long range, which is the inverse of the crystal's electronic permittivity, and is half way between at 0.3 Å.", "Its levels in DD-RSH-CAM aren't settled, since not every run finished soundly.", "Counting from the valence-band top, the study from r²SCAN's energies, in HSE06's gap of 6.4 eV, has (+1/0) at 0.96 eV; (0/−1) at 2.97 eV; (−1/−2) at 3.13 eV. That puts (+1/0) 5.46 eV, (0/−1) 3.45 eV and (−1/−2) 3.29 eV below HSE06's conduction-band bottom.", "These further numbers aren't settled. By DD-RSH-CAM's own states, at +1, 0, −1 and −2, (+1/0) lies 2.43 eV above the valence-band top, (0/−1) lies 3.97 eV below the conduction-band bottom and (−1/−2) lies 3.72 eV below the conduction-band bottom."]}, "run_times": {"this_property": ["Our DFT code, r²SCAN DFPT permittivity and Born charges with their ground state (30 atoms, 24 k-points, further k-points of its own for the field's response): 17 s on 16 vCPUs (AMD EPYC).", "Our DFT code, RPA@r²SCAN dielectric matrix at one q-point with its ground state (30 atoms, 3 k-points, 1,865 empty bands, 150 eV screening cutoff): 88 s on 16 vCPUs (AMD EPYC).", "Our DFT code, DD-RSH-CAM single point (30 atoms, 15 k-points): 96 s on 16 vCPUs (AMD EPYC).", "Our DFT code, DD-RSH-CAM's screened stand-in single point with band energies (30 atoms, 15 k-points, bands at 1 k-point): 1.9 min on 16 vCPUs (AMD EPYC).", "Our DFT code, r²SCAN single point (30 atoms, 24 k-points): 13 s on 4 vCPUs (AMD EPYC).", "Our DFT code, HSE06 single point with band energies (30 atoms, 15 k-points, bands at 1 k-point): 87 s on 16 vCPUs (AMD EPYC).", "Our DFT code, r²SCAN single point with band energies (30 atoms, 48 k-points, bands at 4 k-points): 8 s on 16 vCPUs (AMD EPYC).", "Our DFT code, r²SCAN DFPT Γ-point phonons, permittivity and Born charges with their ground state (30 atoms, 24 k-points, further k-points of its own for the field's response): 66 s on 16 vCPUs (AMD EPYC).", "pydefect, finite-size charge corrections, 18 runs: 2 to 3 s each on 4 vCPUs, summing to 39 s.", "Its runs, timed or not, include those on the perfect crystal, and the semilocal search for the defect's structures."]}}